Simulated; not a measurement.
{"formula": "Ti2ZnGa3", "space_group": "Cmmm", "property": "Bader charges", "method": {"name": "r²SCAN, with Bader's analysis of the density", "program": "our DFT code", "known_error": "In our tests on over 100 crystals, our DFT code's and VASP's mean charges of an element differed by 0.01 e in the median, and by about 0.3 e at most, in perchlorates, where our DFT code's match a calculation with all the electrons."}, "notes": ["Sites are numbered by element in the order of the structure's list, and are given only where an element's atoms differ by 0.05 e or more.", "A Bader charge is not an oxidation state: in a salt it's usually smaller, and in an alloy it also counts how the atoms share the space.", "Our own script averages the atoms' charges, and gives any maximum of the density on a bond between two like atoms of a non-metal or metalloid to those atoms.", "Electrons between the atoms, as in an electride, count as an atom's unless the density has a maximum there."], "values": {"mean_charges_e": {"Ti": 1.11, "Zn": -0.31, "Ga": -0.64}, "charges_of_unlike_sites_e": {"Ga1": -0.5, "Ga2": -0.7}, "mean_basin_volumes_Å3": {"Ti": 11.4, "Zn": 15.2, "Ga": 17.7}}, "structure": {"cell": {"a": 3.792, "b": 12.101, "c": 3.967}, "sites": [["Ti", "4i", 0, 0.3421, 0], ["Zn", "2c", 0.5, 0, 0.5], ["Ga", "2a", 0, 0, 0], ["Ga", "4j", 0, 0.1731, 0.5]], "relaxed_in": "r²SCAN", "starting_structure": "a calculated one from the Alexandria database"}, "ground_state": {"method": "r²SCAN", "program": "our DFT code", "energy_above_hull_meV_per_atom": 0, "magnetic_order": "none"}, "run_times": {"this_property": ["Our DFT code, r²SCAN single point with Bader charges (6 atoms, 972 k-points): 24 s on 4 vCPUs (AMD EPYC)."]}}